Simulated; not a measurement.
{"formula": "Ca3As2P", "space_group": "P-62m", "property": "phonon spectrum", "method": {"name": "harmonic phonons by finite displacements in r²SCAN+rVV10", "program": "The DFT code for the forces and phonopy 4.13 for the interpolation, with our own scripts for the force constants and sums", "known_error": "In our tests of r²SCAN on insulators without moments, the highest optical frequency at Γ, without any longitudinal shift, was typically 1.3% from the measured one (91 crystals) and the entropy at 298 K 1.2% (62), with nine in ten within about 6 and 4%, but one soft polar mode was 30% too low."}, "notes": ["The force constants are from frozen waves at 4 distinct wavevectors, on a superlattice that is at least 11 Å across.", "The LO–TO splitting is from Born charges and ε∞ found by perturbation theory with r²SCAN.", "The sums over the modes are given whether or not the crystal survives to each temperature, and leave out anharmonicity and thermal expansion.", "An instability between the calculated wavevectors could be missed, as could a weak one to a uniform strain.", "The Debye temperature is that of a Debye spectrum with the same mean frequency, and can lie far from the usual one, which rests on the sound waves.", "The dispersion's lines are in the reciprocal axes of the conventional cell, and run from Γ up to the wave that doubles the primitive cell. A point with * is interpolated, which is least sure for the lowest branches, and can make a real mode imaginary. At ζ = 0 the longitudinal modes have their shift for that direction."], "caution": "The crystal's structure or ground state is in some doubt; see the notes after the results.", "structure": {"cell": {"a": 7.751, "c": 5.824}, "sites": [["Ca", "3f", 0.3063, 0, 0], ["Ca", "3g", 0.6519, 0, 0.5], ["As", "4h", "1/3", "2/3", 0.2181], ["P", "2e", 0, 0, 0.3051]], "relaxed_in": "r²SCAN+rVV10", "starting_structure": "a calculated one, made by putting other elements into a structure from the Materials Project or the Crystallography Open Database and relaxing it with the learned potential PET-OMat"}, "values": {"has_imaginary_modes": false, "highest_frequency_cm-1": 416, "optical_frequencies_at_gamma_cm-1": [95, 114, 114, 124, 124, 125, 125, 125, 139, 154, 154, 156, 165, 165, 176, 176, 186, 186, 194, 209, 209, 209, 209, 218, 218, 223, 228, 234, 239, 241, 251, 251, 411], "frequencies_at_zone_boundary_cm-1": {"M": [68, 71, 76, 82, 82, 102, 110, 118, 120, 126, 131, 137, 156, 160, 164, 165, 166, 170, 175, 182, 184, 190, 191, 194, 210, 213, 213, 218, 232, 233, 235, 249, 254, 258, 290, 411], "A": [82, 82, 96, 96, 102, 117, 119, 119, 131, 131, 151, 151, 153, 153, 159, 173, 173, 178, 183, 183, 184, 186, 198, 213, 213, 220, 220, 220, 231, 234, 245, 245, 247, 247, 250, 416], "L": [89, 90, 93, 94, 94, 108, 108, 111, 115, 130, 137, 142, 150, 154, 165, 177, 178, 179, 183, 186, 204, 206, 207, 209, 210, 216, 223, 224, 229, 233, 234, 245, 246, 248, 249, 415]}, "dispersion_cm-1": {"(ζ, 0, 0)": {"ζ = 0": [0, 0, 0, 95, 113, 113, 124, 124, 125, 125, 125, 139, 154, 155, 156, 165, 165, 176, 176, 186, 187, 194, 209, 209, 209, 211, 218, 223, 226, 228, 234, 239, 241, 251, 297, 411], "ζ = 1/4*": [38, 39, 65, 90, 104, 109, 111, 116, 120, 124, 131, 146, 149, 158, 160, 164, 166, 175, 179, 180, 186, 193, 197, 201, 210, 211, 218, 226, 227, 230, 233, 244, 250, 253, 293, 411], "ζ = 1/2": [68, 71, 76, 82, 82, 102, 110, 118, 120, 126, 131, 137, 156, 160, 164, 165, 166, 170, 175, 182, 184, 190, 191, 194, 210, 213, 213, 218, 232, 233, 235, 249, 254, 258, 290, 411]}, "(ζ, ζ, 0)": {"ζ = 0": [0, 0, 0, 95, 113, 113, 124, 124, 125, 125, 125, 139, 154, 155, 156, 165, 165, 176, 176, 186, 187, 194, 209, 209, 209, 211, 218, 223, 226, 228, 234, 239, 241, 251, 297, 411], "ζ = 1/3*": [66, 76, 76, 76, 76, 97, 117, 122, 122, 129, 134, 151, 151, 164, 164, 164, 164, 170, 178, 178, 182, 186, 186, 187, 209, 213, 213, 227, 231, 231, 238, 238, 256, 279, 279, 411], "ζ = 1/2": [68, 71, 76, 82, 82, 102, 110, 118, 120, 126, 131, 137, 156, 160, 164, 165, 166, 170, 175, 182, 184, 190, 191, 194, 210, 213, 213, 218, 232, 233, 235, 249, 254, 258, 290, 411]}, "(0, 0, ζ)": {"ζ = 0": [0, 0, 0, 95, 113, 113, 124, 124, 125, 125, 127, 139, 154, 154, 156, 165, 165, 176, 176, 186, 186, 209, 209, 209, 209, 218, 218, 223, 226, 228, 234, 239, 241, 251, 251, 411], "ζ = 1/4*": [49, 49, 79, 98, 110, 110, 119, 119, 130, 130, 147, 151, 151, 158, 158, 159, 159, 174, 174, 186, 186, 207, 207, 211, 219, 219, 222, 227, 230, 230, 232, 233, 242, 251, 251, 413], "ζ = 1/2": [82, 82, 96, 96, 102, 117, 119, 119, 131, 131, 151, 151, 153, 153, 159, 173, 173, 178, 183, 183, 184, 186, 198, 213, 213, 220, 220, 220, 231, 234, 245, 245, 247, 247, 250, 416]}}, "density_of_states": {"bin_width_cm-1": 25, "percent_of_modes": [0, 1, 3, 9, 13, 9, 12, 14, 15, 15, 4, 1, 0, 0, 0, 0, 3]}, "mean_frequency_cm-1": 178, "mean_frequency_by_element_cm-1": {"Ca": 183, "As": 141, "P": 236}, "debye_temperature_of_the_mean_frequency_K": 341, "widest_gap_cm-1": 114, "branch_groups": [{"branches": 35, "range_cm-1": [0, 297], "kinetic_energy_percent": {"Ca": 51, "As": 34, "P": 14}}, {"branches": 1, "range_cm-1": [411, 416], "kinetic_energy_percent": {"P": 98}}], "zero_point_energy_meV_per_atom": 33.1, "vibrational_free_energy_meV_per_atom": {"50 K": 33, "100 K": 30, "200 K": 13, "298 K": -15, "600 K": -143, "1000 K": -371}, "vibrational_entropy_J_per_K_mol_atoms": {"50 K": 2.4, "100 K": 9.6, "200 K": 22.5, "298 K": 31.5, "600 K": 48.3, "1000 K": 60.9}, "isochoric_heat_capacity_J_per_K_mol_atoms": {"50 K": 5.9, "100 K": 15.0, "200 K": 21.6, "298 K": 23.3, "600 K": 24.5, "1000 K": 24.8}, "isochoric_specific_heat_at_298_K_J_per_g_K": 0.464, "mean_on_site_force_constant_N_per_m": {"Ca": 85, "As": 101, "P": 117}, "rms_displacement_along_one_axis_at_298_K_Å": {"Ca": 0.092, "As": 0.091, "P": 0.09}, "rms_displacement_along_one_axis_at_0_K_Å": {"Ca": 0.051, "As": 0.043, "P": 0.052}, "rms_displacement_by_axis_at_298_K_Å": {"Ca": {"c": 0.092, "perpendicular to c": 0.092}, "As": {"c": 0.086, "perpendicular to c": 0.093}, "P": {"c": 0.085, "perpendicular to c": 0.093}}}, "ground_state": {"method": "r²SCAN+rVV10", "program": "dft", "energy_above_hull_meV_per_atom": 0, "magnetic_order": "none"}, "notes_on_the_results": {"notes": ["The optical frequencies at Γ are without the shift of the longitudinal modes, which takes none above the highest.", "The zone's boundary is listed only where a wave doubles the cell. The softest mode there has 79% of its kinetic energy on As and 21% on Ca, and moves the atoms mostly along c. As moves furthest.", "The remaining notes are on the crystal's structure and ground state.", "In r²SCAN+rVV10, a gap as narrow as this crystal's is often half the real one, or less."]}, "run_times": {"this_property": ["r²SCAN+rVV10 single point (12 atoms, 288 k-points): 36 s on 4 vCPUs (AMD EPYC).", "r²SCAN+rVV10 single point, 33 runs: from 25 s (12 atoms, 288 k-points) to 64 s (24 atoms, 144 k-points) on 16 vCPUs, summing to 26 min.", "r²SCAN DFPT permittivity and Born charges with their ground state (12 atoms, 96 k-points, 1,400-point k-mesh for the density and further k-points of its own for the field's response): 3.0 min on 16 vCPUs (AMD EPYC).", "phonopy, phonon spectrum and thermal properties from given force constants (12 atoms): 2 s on 4 vCPUs (AMD EPYC).", "phonopy, phonon density of states from given force constants (12 atoms): 2 s on 4 vCPUs (AMD EPYC).", "phonopy, phonon dispersion from given force constants (12 atoms): 2 s on 4 vCPUs (AMD EPYC).", "Together these used 7.8 vCPU-hours."]}}